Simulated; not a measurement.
{"formula": "CsV(PO4)2", "space_group": "C2/m", "property": "band gap", "method": {"name": "HSE06, without phonons or spin–orbit coupling, but for the values that name the coupling", "program": "dft", "known_error": "In our tests on 25 oxides of early transition metals to which it gave 2 to 4 eV, HSE06 missed the measured gap, mostly an edge of absorption, by 0.4 eV on average, and was usually too wide."}, "notes": ["Coordinates of k are in the reciprocal axes of the conventional cell."], "structure": {"cell": {"a": 8.243, "b": 5.12, "c": 8.819, "beta": 94.97}, "sites": [["Cs", "2a", 0, 0, 0], ["V", "2c", 0, 0, 0.5], ["P", "4i", 0.3663, 0, 0.6807], ["O", "4i", 0.2173, 0, 0.5586], ["O", "4i", 0.3207, 0, 0.8395], ["O", "8j", 0.0299, 0.2572, 0.3537]], "relaxed_in": "r²SCAN", "starting_structure": "a calculated one, made by putting other elements into a structure from the Materials Project or the Crystallography Open Database and relaxing it with the learned potential PET-OMat"}, "values": {"band_gap_eV": 2.28, "gap_type": "indirect, but nearly direct", "valence_top_at": "zone-boundary point k = (1, 0, −0.5)", "conduction_bottom_at": "Γ", "least_direct_gap_eV": 2.31, "least_direct_gap_at": "zone-boundary point k = (1, 0, −0.5)", "band_gap_with_spin_orbit_eV": 2.28}, "ground_state": {"method": "r²SCAN", "program": "dft", "energy_above_hull_meV_per_atom": 43, "band_gap_eV": 1.31, "magnetic_order": "none"}, "notes_on_the_results": {"notes": ["Spin–orbit coupling doesn't change the gap in r²SCAN on this structure, and so is taken not to change HSE06's.", "The remaining notes are on the crystal's structure and ground state.", "The crystal lies 43 meV per atom above another structure of this formula, one built by analogy with a form of CsNbP₂O₈, in space group P2_1/c."]}, "run_times": {"this_property": ["HSE06 single point with band energies (12 atoms, 108 k-points, bands at 4 k-points): 35 s on 16 vCPUs (Intel Xeon).", "r²SCAN+SOC single point with band energies (12 atoms, 50 k-points, with a search for the band edges over many further k-points): 16 s on 16 vCPUs (Intel Xeon).", "Together these used 14 vCPU-minutes.", "Of these, the runs added for a study of the band edges with spin–orbit coupling (methods run: r²SCAN+SOC) used 4.3 vCPU-minutes.", "A calculation may also rest on runs that weren't added for it."]}}